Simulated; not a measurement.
{"formula": "Hf7TiO16", "space_group": "P1", "property": "electronic permittivity and Born charges", "method": {"name": "HSE06 perturbation theory, with the ions held, on the structure from r²SCAN", "program": "dft", "known_error": "In our tests of HSE06 on 19 crystals without moments, the electronic permittivity was typically 2% from the measured one, and at worst 35% too low."}, "notes": ["Those differ slightly, which adds to the error of any difference between the runs, and can by itself fail a check.", "The indices and the reflectance, at normal incidence, hold well below the gap and above the vibrations, and the polarisability is by Clausius and Mossotti's relation. A single permittivity is a mean over directions, and the single index and the reflectance follow from the mean electronic permittivity. The principal indices are listed lowest first, and the birefringence is their spread.", "Tensors have x along a and y in the plane of a and b, and a Born tensor is that of the atom at its site's listed position, with a row for each direction of the field. An element's sites are numbered in the structure's order.", "The structure's stability wasn't tested in HSE06.", "The values leave out spin–orbit coupling.", "The remaining notes are on the crystal's structure and ground state.", "In a wide-gap oxide of Ti, V, Nb, Ta, Mo or W, the gap in r²SCAN is typically 0 to 15% below the measured edge of absorption, by our tests."], "caution": "Some of these results are doubtful; see the notes after them.", "structure": {"cell": {"a": 7.06, "b": 7.124, "c": 7.235, "alpha": 118.87, "beta": 119.17, "gamma": 90.49}, "sites": [["Hf", "1a", 0, 0, 0], ["Hf", "1a", 0.0075, 0.5163, 0.0634], ["Hf", "1a", 0.0269, 0.5351, 0.5632], ["Hf", "1a", 0.4781, 0.4805, 0.4979], ["Hf", "1a", 0.4913, 0.5043, 0.9958], ["Hf", "1a", 0.5164, 0.0303, 0.5565], ["Hf", "1a", 0.9709, 0.9864, 0.4948], ["Ti", "1a", 0.5167, 0.0335, 0.071], ["O", "1a", 0.0901, 0.3517, 0.2545], ["O", "1a", 0.1578, 0.5201, 0.8902], ["O", "1a", 0.1704, 0.915, 0.8098], ["O", "1a", 0.2937, 0.1664, 0.6597], ["O", "1a", 0.3516, 0.706, 0.3921], ["O", "1a", 0.3646, 0.1249, 0.3001], ["O", "1a", 0.3793, 0.6273, 0.7487], ["O", "1a", 0.4819, 0.3355, 0.1593], ["O", "1a", 0.5891, 0.8594, 0.2433], ["O", "1a", 0.6491, 0.0246, 0.9026], ["O", "1a", 0.6568, 0.4096, 0.7998], ["O", "1a", 0.8001, 0.6686, 0.6678], ["O", "1a", 0.8363, 0.2129, 0.3938], ["O", "1a", 0.8638, 0.6293, 0.3029], ["O", "1a", 0.8755, 0.1294, 0.7555], ["O", "1a", 0.9851, 0.8443, 0.1669]], "relaxed_in": "r²SCAN", "starting_structure": "an ordered model of a disordered alloy, made by putting other elements into a structure from the Materials Project or the Crystallography Open Database and relaxing it with the learned potential PET-OMat"}, "values": {"electronic_permittivity": 4.6, "refractive_index": 2.15, "principal_refractive_indices": [2.122, 2.138, 2.176], "birefringence": 0.055, "reflectance_below_the_gap": 0.133, "electronic_polarisability_Å3_per_formula_unit": 34.4, "electronic_permittivity_tensor": [[4.67, 0.08, 0], [0.08, 4.64, -0.01], [0, -0.01, 4.5]], "born_charges_e": [{"site": "Hf1", "mean": 5.18, "tensor": [[5.22, 0.14, 0.19], [0.36, 5.29, 0.26], [-0.13, 0.01, 5.04]]}, {"site": "Hf2", "mean": 5.15, "tensor": [[5.39, 0.25, 0.24], [0.13, 5.04, 0.12], [-0.01, -0.05, 5.03]]}, {"site": "Hf3", "mean": 5.18, "tensor": [[5.13, 0.32, 0.01], [0.22, 5.24, -0.24], [0.12, 0.24, 5.17]]}, {"site": "Hf4", "mean": 5.15, "tensor": [[5.42, 0.17, -0.4], [0.03, 4.97, 0], [-0.07, 0.06, 5.07]]}, {"site": "Hf5", "mean": 5.24, "tensor": [[4.98, 0.03, 0.34], [0.23, 5.77, 0.2], [0.14, -0.04, 4.98]]}, {"site": "Hf6", "mean": 5.24, "tensor": [[5.11, 0.31, -0.48], [0.19, 5.49, -0.3], [-0.03, -0.12, 5.13]]}, {"site": "Hf7", "mean": 5.15, "tensor": [[5.43, 0, -0.15], [0.02, 4.93, -0.21], [0.09, -0.21, 5.1]]}, {"site": "Ti", "mean": 5.21, "tensor": [[5.52, 0.22, 0.25], [0.22, 5.06, 0.09], [-0.06, -0.02, 5.05]]}, {"site": "O1", "mean": -2.53, "tensor": [[-2.24, 0.03, 0.12], [0.09, -2.78, -0.23], [0.08, -0.23, -2.57]]}, {"site": "O2", "mean": -2.64, "tensor": [[-3.43, -0.23, 0.31], [-0.25, -2.0, 0.69], [0.5, 0.78, -2.47]]}, {"site": "O3", "mean": -2.61, "tensor": [[-2.91, 0.02, -0.48], [-0.09, -2.17, -0.03], [-0.41, -0.05, -2.74]]}, {"site": "O4", "mean": -2.59, "tensor": [[-3.37, -0.18, -0.28], [-0.21, -2.01, -0.72], [-0.44, -0.78, -2.4]]}, {"site": "O5", "mean": -2.66, "tensor": [[-1.99, -0.15, -0.58], [-0.14, -3.55, -0.31], [-0.76, -0.42, -2.44]]}, {"site": "O6", "mean": -2.53, "tensor": [[-2.27, -0.11, -0.1], [-0.05, -2.67, 0.27], [-0.11, 0.29, -2.65]]}, {"site": "O7", "mean": -2.55, "tensor": [[-2.88, 0.12, 0.25], [0.08, -2.21, 0.1], [0.26, 0.12, -2.57]]}, {"site": "O8", "mean": -2.64, "tensor": [[-1.94, 0.13, 0.68], [0.04, -3.73, 0.16], [0.74, 0.24, -2.25]]}, {"site": "O9", "mean": -2.56, "tensor": [[-2.18, -0.08, 0.07], [0.04, -3.0, -0.17], [-0.02, -0.18, -2.51]]}, {"site": "O10", "mean": -2.63, "tensor": [[-3.6, -0.46, 0.78], [-0.46, -1.82, 0.69], [1.0, 0.84, -2.48]]}, {"site": "O11", "mean": -2.55, "tensor": [[-2.76, 0.03, -0.32], [0.03, -2.24, 0.05], [-0.36, 0.05, -2.66]]}, {"site": "O12", "mean": -2.65, "tensor": [[-3.37, -0.25, -0.32], [-0.33, -2.06, -0.8], [-0.42, -0.9, -2.51]]}, {"site": "O13", "mean": -2.61, "tensor": [[-2.07, -0.19, -0.91], [-0.09, -3.15, -0.22], [-1.03, -0.45, -2.61]]}, {"site": "O14", "mean": -2.56, "tensor": [[-2.23, 0.03, -0.15], [0.07, -2.8, 0.23], [-0.11, 0.28, -2.66]]}, {"site": "O15", "mean": -2.61, "tensor": [[-2.89, 0.07, 0.22], [0.05, -2.27, 0.13], [0.25, 0.19, -2.69]]}, {"site": "O16", "mean": -2.58, "tensor": [[-2.05, -0.21, 0.71], [-0.17, -3.34, 0.23], [0.77, 0.36, -2.36]]}]}, "ground_state": {"method": "r²SCAN", "program": "dft", "energy_above_hull_meV_per_atom": 38, "magnetic_order": "none"}, "notes_on_the_results": {"notes": ["The field's k-mesh was a little too coarse. So HSE06's response is corrected by two thirds of the change that r²SCAN shows from that mesh to a converged one, since HSE06's electronic permittivity changed by about that share in our tests. Uncorrected, the mean electronic permittivity is 4.56."]}, "run_times": {"this_property": ["HSE06 single point (24 atoms, 12 k-points): 26 s on 16 vCPUs (AMD EPYC).", "HSE06 DFPT permittivity and Born charges with their ground state (24 atoms, 12 k-points): 11 min on 16 vCPUs (AMD EPYC).", "r²SCAN DFPT permittivity and Born charges with their ground state (24 atoms, 12 k-points): 1.8 min on 16 vCPUs (AMD EPYC).", "r²SCAN DFPT permittivity and Born charges with their ground state (24 atoms, 48 k-points, 48-point k-mesh for the density and further k-points of its own for the field's response): 34 s on 16 vCPUs (AMD EPYC).", "Together these used 3.6 vCPU-hours."]}}